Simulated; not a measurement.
{"formula": "CsSe2", "space_group": "C2/c", "property": "band gap", "method": {"name": "HSE06, without phonons or spin–orbit coupling", "program": "dft", "known_error": "In our tests HSE06 closed several narrow gaps, of up to 0.3 eV, and an optical one of 0.75 eV. A zero can also be false where the real crystal has a lower symmetry."}, "notes": ["The calculation keeps the crystal's symmetry, so it could miss a gap that needs orbitals or charges to order, or atoms to pair."], "structure": {"cell": {"a": 7.104, "b": 7.102, "c": 8.805, "beta": 108.15}, "sites": [["Cs", "4e", 0, 0.0888, 0.25], ["Se", "8f", 0.0656, 0.4223, 0.9066]], "relaxed_in": "r²SCAN+rVV10", "starting_structure": "a calculated one from the Alexandria database"}, "values": {"band_gap_eV": 0.0}, "ground_state": {"method": "r²SCAN+rVV10", "program": "dft", "energy_above_hull_meV_per_atom": 10, "band_gap_eV": 0.0, "magnetic_order": "none"}, "notes_on_the_results": {"notes": ["The valence and conduction bands overlap, by at least 0.29 eV."]}, "run_times": {"this_property": ["HSE06 single point with band energies (6 atoms, 75 k-points, bands at 9 k-points): 22 s on 16 vCPUs (AMD EPYC)."]}}